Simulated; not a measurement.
{"formula": "Sc3Pd12Sb", "space_group": "P4/mmm", "property": "relaxed structure and formation energy", "method": {"name": "r²SCAN", "program": "dft", "known_error": "On alloys and other crystals with few anions or none in our tests, it missed measured formation enthalpies by 0.05 eV per atom and volumes by 1.5% on average. Its competing phases and elements may have used any of our builds. Put on one zero, their energies agreed within 0.13 meV per atom in nine of ten, but about one magnetic run in fifty ended in another state."}, "notes": ["A learned potential took the relaxation's first steps, and DFT finished it. No distortion of lower symmetry was looked for, except any that an order of spins or orbitals brings, so the crystal may be unstable against one.", "The values with spin–orbit coupling rest on a further run, with no atom moved. All the others leave it out.", "The hull is built from a list of measured and predicted phases of these elements, in the same method. Most of those were relaxed by a learned potential and then loosely by DFT, which in a few left the potential's cell as it was.", "In our tests the cohesive energies of 22 transition metals missed by 0.4 eV per atom on average, and a compound carries its elements' errors in proportion.", "The states at the Fermi level are averaged over about 0.1 eV.", "A label such as Sc1 counts that element's sites, in the structure's order.", "The formation energy is relative to hcp Sc (ferromagnetic in r²SCAN, unlike the real metal; the moments lower that metal by about 40 meV per Sc atom), fcc Pd (ferromagnetic in r²SCAN, unlike the real metal; the moments lower that metal by about 10 meV per Pd atom) and rhombohedral Sb.", "Our list of phases has no other structure of this formula, so none was compared."], "structure": {"cell": {"a": 3.989, "c": 15.896}, "sites": [["Sc", "1a", 0, 0, 0], ["Sc", "2g", 0, 0, 0.2459], ["Pd", "1c", 0.5, 0.5, 0], ["Pd", "1d", 0.5, 0.5, 0.5], ["Pd", "2h", 0.5, 0.5, 0.2509], ["Pd", "4i", 0, 0.5, 0.1247], ["Pd", "4i", 0, 0.5, 0.3744], ["Sb", "1b", 0, 0, 0.5]], "relaxed_in": "r²SCAN", "before_relaxation": {"source": "a calculated one from the Alexandria database", "space_group": "P4/mmm", "cell": {"a": 4.022, "c": 16.053}, "sites": [["Sc", "1a", 0, 0, 0], ["Sc", "2g", 0, 0, 0.2452], ["Pd", "1c", 0.5, 0.5, 0], ["Pd", "1d", 0.5, 0.5, 0.5], ["Pd", "2h", 0.5, 0.5, 0.251], ["Pd", "4i", 0, 0.5, 0.1246], ["Pd", "4i", 0, 0.5, 0.3744], ["Sb", "1b", 0, 0, 0.5]]}}, "values": {"formation_energy_eV_per_atom": -0.754, "energy_above_hull_meV_per_atom": 3, "cohesive_energy_eV_per_atom": 4.74, "band_gap_eV": 0.0, "states_at_fermi_level_per_eV_per_atom": 0.36, "unenhanced_sommerfeld_coefficient_mJ_per_K2_per_mol_of_atoms": 0.85, "density_g_per_cm3": 10.07, "volume_Å3_per_atom": 15.81, "magnetic_order": "none", "formation_energy_with_spin_orbit_eV_per_atom": -0.749, "band_gap_with_spin_orbit_eV": 0.0, "states_at_fermi_level_with_spin_orbit_per_eV_per_atom": 0.37, "dimensions_of_bonding": 3, "is_polar": false, "nearest_neighbours_Å": {"Sc–Pd": 2.77, "Pd–Pd": 2.8, "Pd–Sb": 2.82}, "neighbours": {"Sc1 and Sc2": "12 Pd at 2.77 to 2.85 Å [cuboctahedron]", "Pd1 and Pd3": "8 Pd at 2.80 to 2.83 Å and 4 Sc at 2.82 Å [cuboctahedron]", "Pd2": "4 Sb at 2.82 Å and 8 Pd at 2.82 Å [cuboctahedron]", "Pd4": "4 Sc (2 at 2.77 and 2 at 2.81 Å) and 8 Pd (2 at 2.81, 4 at 2.82 and 2 at 2.83 Å) [cuboctahedron]", "Pd5": "8 Pd (2 at 2.80 and 6 at 2.82 Å), 2 Sb at 2.82 Å and 2 Sc at 2.85 Å [cuboctahedron]", "Sb": "12 Pd at 2.82 Å [cuboctahedron]"}, "shortest_distances_of_other_pairs_Å": {"Sc–Sc": 3.91, "Sb–Sb": 3.99}, "lowest_mixture_of_other_formulas": [{"formula": "ScPd3", "space_group": "Pm-3m", "share_of_atoms": 0.75, "formation_energy_eV_per_atom": -0.867, "structure_is_from": "the Materials Project"}, {"formula": "Pd20Sb7", "space_group": "R-3", "share_of_atoms": 0.225, "formation_energy_eV_per_atom": -0.439, "structure_is_from": "the Materials Project"}, {"formula": "Pd5Sb", "space_group": "C2/m", "share_of_atoms": 0.025, "formation_energy_eV_per_atom": -0.315, "structure_is_by_analogy": true}], "energy_above_that_mixture_meV_per_atom": 3}, "notes_on_the_results": {"notes": ["The relaxed crystal is itself among the listed phases, one from Alexandria.", "No lower state came from starting with parallel spins."]}, "run_times": {"relaxation_and_ground_state": ["The learned potential PET-MAD, first guess at the structure, which DFT may not use (16 atoms): 14 s on 4 vCPUs (AMD EPYC).", "r²SCAN single point, 2 runs (16 atoms): 15 s (32 k-points, spin-polarised) and 15 s (243 k-points, light settings) on 4 vCPUs (Intel Xeon).", "r²SCAN single point, 3 runs (16 atoms): from 10 s (243 k-points, spin-polarised, light settings) to 21 s (864 k-points) on 16 vCPUs (AMD EPYC), summing to 45 s.", "r²SCAN relaxation (16 atoms, 196 k-points, 4 steps): 20 s on 16 vCPUs (Intel Xeon).", "r²SCAN single point with band energies (16 atoms, 196 k-points, bands at 111 k-points): 14 s on 16 vCPUs (AMD EPYC).", "r²SCAN single point with density of states (16 atoms, 98 k-points, 784-point k-mesh for the density of states): 14 s on 16 vCPUs (AMD EPYC).", "r²SCAN+SOC single point with density of states (16 atoms, 98 k-points, 784-point k-mesh for the density of states): 47 s on 16 vCPUs (AMD EPYC).", "Together these used 40 vCPU-minutes."]}}